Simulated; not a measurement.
{"formula": "Y4AuAl3", "space_group": "P4/mmm", "property": "relaxed structure and formation energy", "method": {"name": "r²SCAN", "program": "dft", "known_error": "On alloys and other crystals with few anions or none in our tests, it missed measured formation enthalpies by 0.05 eV per atom and volumes by 1.5% on average. Its competing phases and elements may have used any of our builds. Put on one zero, their energies agreed within 0.13 meV per atom in nine of ten, but about one magnetic run in fifty ended in another state."}, "notes": ["A learned potential took the relaxation's first steps, and DFT finished it. No distortion of lower symmetry was looked for, except any that an order of spins or orbitals brings, so the crystal may be unstable against one.", "The values with spin–orbit coupling rest on a further run, with no atom moved. All the others leave it out.", "The hull is built from a list of measured and predicted phases of these elements, in the same method. Most of those were relaxed by a learned potential and then loosely by DFT, which in a few left the potential's cell as it was.", "In our tests the cohesive energies of 22 transition metals missed by 0.4 eV per atom on average, and a compound carries its elements' errors in proportion.", "The states at the Fermi level are averaged over about 0.1 eV.", "A label such as Y1 counts that element's sites, in the structure's order.", "The formation energy is relative to hcp Y (ferromagnetic in r²SCAN, unlike the real metal; the moments lower that metal by about 40 meV per Y atom), fcc Au and fcc Al.", "Our list of phases has no other structure of this formula, so none was compared."], "values": {"formation_energy_eV_per_atom": -0.547, "energy_above_hull_meV_per_atom": 57, "cohesive_energy_eV_per_atom": 4.38, "band_gap_eV": 0.0, "states_at_fermi_level_per_eV_per_atom": 0.52, "unenhanced_sommerfeld_coefficient_mJ_per_K2_per_mol_of_atoms": 1.24, "density_g_per_cm3": 5.61, "volume_Å3_per_atom": 23.44, "magnetic_order": "none", "formation_energy_with_spin_orbit_eV_per_atom": -0.553, "band_gap_with_spin_orbit_eV": 0.0, "states_at_fermi_level_with_spin_orbit_per_eV_per_atom": 0.5, "dimensions_of_bonding": 3, "is_polar": false, "nearest_neighbours_Å": {"Y–Au": 3.1, "Y–Al": 3.11}, "neighbours": {"Y1": "4 Au at 3.10 Å, 4 Al at 3.16 Å and 6 Y (1 at 3.50, 4 at 3.61 and 1 at 3.63 Å)", "Y2": "8 Al (4 at 3.11 and 4 at 3.12 Å) and 6 Y (1 at 3.59, 4 at 3.61 and 1 at 3.63 Å)", "Au": "8 Y at 3.10 Å, 2 Al at 3.60 Å and 4 Au at 3.61 Å", "Al1": "8 Y at 3.12 Å", "Al2": "8 Y (4 at 3.11 and 4 at 3.16 Å)"}, "shortest_distances_of_other_pairs_Å": {"Al–Al": 3.58}, "lowest_mixture_of_other_formulas": [{"formula": "YAl2", "space_group": "Fd-3m", "share_of_atoms": 0.375, "formation_energy_eV_per_atom": -0.581, "structure_is_from": "the Materials Project"}, {"formula": "Y2Au", "space_group": "Pnma", "share_of_atoms": 0.375, "formation_energy_eV_per_atom": -0.709, "structure_is_from": "the Materials Project"}, {"formula": "YAl", "space_group": "Pbcm", "share_of_atoms": 0.25, "formation_energy_eV_per_atom": -0.479, "structure_is_by_analogy": true}], "energy_above_that_mixture_meV_per_atom": 57}, "structure": {"cell": {"a": 3.613, "c": 14.36}, "sites": [["Y", "2g", 0, 0, 0.122], ["Y", "2g", 0, 0, 0.375], ["Au", "1c", 0.5, 0.5, 0], ["Al", "1d", 0.5, 0.5, 0.5], ["Al", "2h", 0.5, 0.5, 0.251]], "relaxed_in": "r²SCAN", "before_relaxation": {"source": "a calculated one from the Alexandria database", "space_group": "P4/mmm", "cell": {"a": 3.607, "c": 14.485}, "sites": [["Y", "2g", 0, 0, 0.1239], ["Y", "2g", 0, 0, 0.3761], ["Au", "1c", 0.5, 0.5, 0], ["Al", "1d", 0.5, 0.5, 0.5], ["Al", "2h", 0.5, 0.5, 0.2519]]}}, "notes_on_the_results": {"notes": ["No lower state came from starting with parallel or opposed spins."]}, "run_times": {"relaxation_and_ground_state": ["The learned potential PET-MAD, first guess at the structure, which DFT may not use (8 atoms): 11 s on 4 vCPUs (AMD EPYC).", "r²SCAN single point, 12 runs: from 7 s (8 atoms, 200 k-points, light settings) to 21 s (16 atoms, 98 k-points, spin-polarised, light settings) on 4 vCPUs (AMD EPYC), summing to 2.7 min.", "r²SCAN single point (16 atoms, 128 k-points, spin-polarised, light settings): 12 s on 16 vCPUs (AMD EPYC).", "r²SCAN relaxation (8 atoms, 256 k-points, 5 steps): 18 s on 4 vCPUs (AMD EPYC).", "r²SCAN single point with band energies (8 atoms, 256 k-points, bands at 141 k-points): 7 s on 16 vCPUs (AMD EPYC).", "r²SCAN single point with density of states (8 atoms, 98 k-points, 784-point k-mesh for the density of states): 13 s on 4 vCPUs (AMD EPYC).", "r²SCAN+SOC single point with density of states (8 atoms, 98 k-points, 784-point k-mesh for the density of states): 13 s on 16 vCPUs (AMD EPYC).", "Together these used 22 vCPU-minutes."]}}